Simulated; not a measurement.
{"material": "amorphous SiO₂/largely crystalline HfO₂ with an oxide layer of 75% B and 25% La", "family": "dipole layers between amorphous silica and largely crystalline hafnia", "design": {"dopant": "B", "codopant": "La", "share": 25}, "added_cations_1e14_per_cm2": {"B": 5.44, "La": 1.81}, "method": "Learned potentials made this structure. NEP89 quenched the two films, and PET-MAD relaxed them, and then, with every mass set to 25 u, melted the middle of the stack at 5000 K, held it at 3200 K for 4.5 ps, cooled it to 1400 K in 9 ps and then to 100 K, and relaxed it. r²SCAN at 500 eV (PAW, Γ point, dipole correction) then relaxed it for up to 12 steps, towards 0.12 eV/Å. Atoms tagged 0 stayed where the potentials put them, and those tagged 2 moved as one body. The undoped stacks' and crystalline oxides' values were calculated beforehand in the DFT code, with the same PAW files. A threshold shift is the vacuum step of a blank, which is the same stack with a layer of HfO₂, less this stack's.", "check_against_measurements": "This method missed its check: for six elements, differences between mean shifts were 0.32 V off, where 0.25 was allowed and predicting no change gives 0.44. That supports a large change's direction, and not its size. The other quantities are unchecked.", "limits": "There is no silicon channel, gate metal or fixed charge, and the layer was put at the interface by hand. The potentials have no explicit long-range electrostatics. PET-MAD's energies favour large dipoles more than r²SCAN's do, so it probably exaggerates differences between layers. The slab's free faces can set its gap. The melt's height is fixed by an assumed volume for each oxide, which the added thickness mostly repeats.", "note": "This is one small glass. Its step scatters from glass to glass by 0.6 to 1.2 V, depending on the layer, so only the mean of many is a prediction. A state's shares are as the DFT code divides it among the atoms, and another division would give other shares.", "zero_of_the_shifts": "The blank only adds HfO₂ to HfO₂, which should shift nothing, yet its vacuum step lies 0.26 ± 0.05 V from that of the stack with no layer, for an unknown cause. So the zero of these shifts is unsure by about that much, and those from the blank were mostly more negative than the measured ones.", "threshold_shift_of_all_cells_V": {"mean": -0.348, "standard_error": 0.078, "cells": 126, "mean_from_the_stack_with_no_layer": -0.085}, "r2SCAN": {"vacuum_step_hafnia_less_silica_eV": -1.766, "slab_gap_eV": 4.074, "highest_filled_state_shares": {"O": 0.93, "Si": 0.04, "Hf": 0.0, "B": 0.0, "La": 0.03}, "lowest_empty_state_shares": {"O": 0.4, "Si": 0.0, "Hf": 0.59, "B": 0.0, "La": 0.0}, "threshold_shift_V": 1.032, "largest_force_left_eV_per_angstrom": 0.048, "dopants": {"B": {"effective_coordination_number": 3.13, "oxygen_bond_angstrom": 1.392, "share_of_its_oxygens_on_Si": 0.11, "share_of_its_oxygens_on_Hf": 0.78}, "La": {"effective_coordination_number": 4.15, "oxygen_bond_angstrom": 2.385, "share_of_its_oxygens_on_Si": 0.38, "share_of_its_oxygens_on_Hf": 0.38}}, "Si_O_Si_bridges": 44, "oxygens_on_one_Si": 8, "O_O_bonds": 0}, "structure_from_the_learned_potentials": {"cell_angstrom": [10.5, 10.5, 29.0], "elements": "O O Si O O O O O O O Si O O O Si Si O O Si Si O O Si Si O O Si O Si Si O Si Si Si Si Si O Si Si O Si O Si O O O O O Si O O O O O O Si O O O O O O O Si O O Si O O O O O O Hf Hf Hf O O O Hf O O O O O Hf O O O Hf Hf Hf O O O Hf O O O O O Hf O O O O O O O Hf O O O O Hf O Hf O O Hf Hf O O O Hf O O O O O Hf O Hf Hf Hf Hf O Hf O O O Hf O Hf O B O B B La B O La O O O B O O O B O O O", "tags": "10100010110100101111011010000011100011111111101011110000100000100001011122112221211122111112122221211212212122121111121221112222222111121112222111111111111111111111", "positions_angstrom": [[8.466, 8.886, 10.11], [10.096, 2.97, 6.202], [1.17, 9.659, 11.418], [10.276, 7.886, 8.325], [8.275, 9.634, 7.682], [0.673, 5.413, 7.444], [8.209, 4.762, 10.576], [6.567, 9.819, 5.537], [1.11, 6.317, 9.902], [3.768, 3.466, 16.018], [7.968, 6.648, 6.551], [8.268, 2.559, 13.138], [10.433, 0.871, 7.747], [6.603, 4.826, 8.543], [6.317, 7.279, 12.18], [10.237, 1.318, 6.192], [4.759, 3.12, 13.492], [1.172, 10.351, 14.953], [7.852, 1.576, 11.899], [2.253, 5.557, 10.841], [8.426, 7.992, 5.695], [3.755, 2.195, 11.258], [5.116, 2.757, 11.947], [3.906, 7.888, 8.101], [3.58, 6.494, 10.904], [9.047, 0.356, 5.568], [1.273, 0.52, 8.578], [5.052, 3.951, 6.722], [8.095, 9.594, 6.069], [8.754, 8.41, 8.634], [5.695, 3.992, 11.039], [3.829, 8.081, 11.037], [3.139, 2.689, 9.841], [2.573, 0.771, 6.038], [4.541, 2.48, 7.172], [5.128, 10.182, 6.202], [2.503, 8.791, 11.64], [1.23, 1.047, 13.873], [8.738, 9.086, 11.675], [7.841, 7.948, 12.404], [6.645, 5.005, 10.183], [5.142, 8.392, 11.936], [3.904, 2.469, 14.739], [2.699, 4.229, 10.019], [10.312, 1.792, 14.022], [2.347, 10.496, 7.473], [6.243, 1.587, 11.888], [4.578, 6.407, 7.952], [9.273, 3.542, 10.2], [10.397, 3.827, 11.277], [6.388, 6.496, 10.744], [8.48, 2.135, 10.505], [7.896, 7.128, 8.12], [5.435, 1.147, 6.884], [3.135, 2.264, 6.376], [9.962, 4.317, 7.164], [8.375, 0.068, 12.153], [4.354, 2.448, 8.779], [2.32, 7.533, 7.862], [6.473, 6.124, 6.194], [8.878, 5.3, 6.441], [1.109, 0.936, 5.357], [4.083, 8.614, 9.529], [0.96, 6.769, 8.338], [9.624, 3.639, 8.611], [4.681, 8.892, 7.088], [5.628, 5.337, 7.345], [1.864, 1.844, 9.316], [3.78, 10.468, 5.278], [10.339, 8.775, 11.916], [6.02, 6.407, 13.47], [0.972, 10.015, 9.834], [5.791, 5.605, 21.711], [7.046, 2.103, 23.292], [8.836, 4.308, 18.302], [6.404, 2.353, 19.62], [8.514, 5.607, 21.898], [5.792, 2.104, 21.71], [5.754, 0.354, 23.667], [3.635, 7.329, 18.158], [5.752, 7.36, 23.667], [2.026, 0.203, 19.688], [3.475, 0.385, 17.841], [8.062, 2.341, 18.435], [0.499, 3.856, 23.659], [9.63, 7.355, 22.186], [1.653, 5.508, 12.316], [8.857, 9.146, 15.546], [5.35, 2.171, 17.919], [5.263, 0.298, 16.866], [8.791, 0.427, 18.334], [7.048, 9.102, 23.292], [10.391, 9.495, 17.831], [3.266, 2.106, 21.907], [5.794, 9.1, 21.709], [9.628, 3.855, 22.184], [0.5, 0.355, 23.66], [7.99, 8.759, 18.618], [8.516, 9.104, 21.899], [4.834, 3.906, 19.929], [9.623, 4.013, 14.407], [4.378, 7.358, 22.197], [9.672, 7.527, 19.935], [8.195, 7.353, 23.716], [2.94, 3.855, 23.719], [4.685, 7.334, 19.991], [5.752, 3.858, 23.668], [5.229, 5.644, 17.857], [8.193, 3.855, 23.711], [1.791, 9.104, 23.292], [10.171, 3.786, 19.994], [0.498, 7.355, 23.66], [7.056, 0.401, 19.632], [8.612, 6.088, 14.769], [6.209, 5.74, 19.662], [5.15, 8.876, 17.913], [0.805, 1.997, 19.562], [0.542, 5.599, 21.703], [0.013, 5.368, 17.993], [1.792, 5.603, 23.291], [7.047, 5.605, 23.292], [2.749, 5.523, 18.142], [4.424, 0.182, 20.025], [8.239, 4.344, 16.365], [9.629, 0.356, 22.186], [3.264, 9.108, 21.907], [2.94, 0.356, 23.722], [3.264, 5.607, 21.905], [0.539, 2.103, 21.705], [8.195, 0.354, 23.714], [4.38, 0.356, 22.198], [9.912, 0.29, 20.098], [0.329, 8.936, 15.932], [0.678, 8.978, 19.6], [6.186, 9.071, 19.654], [4.38, 3.858, 22.195], [7.989, 6.252, 18.494], [3.937, 3.874, 17.975], [6.412, 9.082, 15.536], [0.541, 9.1, 21.705], [8.512, 2.104, 21.898], [1.793, 2.105, 23.291], [2.938, 7.355, 23.72], [1.198, 5.336, 19.459], [1.274, 0.466, 12.35], [8.326, 7.499, 19.285], [1.405, 7.427, 15.041], [7.614, 9.618, 15.872], [2.475, 7.526, 15.883], [6.331, 6.716, 15.63], [8.794, 4.846, 15.232], [7.457, 0.254, 16.708], [10.01, 5.713, 12.571], [7.397, 4.143, 19.853], [10.38, 1.707, 17.92], [4.653, 1.097, 15.226], [3.338, 0.259, 19.167], [2.127, 8.306, 17.046], [2.218, 3.373, 19.136], [3.754, 7.065, 15.981], [9.407, 2.756, 13.862], [2.444, 2.052, 14.157], [1.931, 7.419, 19.556], [7.249, 7.412, 20.317]]}, "structure_after_r2SCAN": {"cell_angstrom": [10.5, 10.5, 29.0], "elements": "O O Si O O O O O O O Si O O O Si Si O O Si Si O O Si Si O O Si O Si Si O Si Si Si Si Si O Si Si O Si O Si O O O O O Si O O O O O O Si O O O O O O O Si O O Si O O O O O O Hf Hf Hf O O O Hf O O O O O Hf O O O Hf Hf Hf O O O Hf O O O O O Hf O O O O O O O Hf O O O O Hf O Hf O O Hf Hf O O O Hf O O O O O Hf O Hf Hf Hf Hf O Hf O O O Hf O Hf O B O B B La B O La O O O B O O O B O O O", "tags": "10100010110100101111011010000011100011111111101011110000100000100001011122112221211122111112122221211212212122121111121221112222222111121112222111111111111111111111", "positions_angstrom": [[8.475, 8.894, 10.106], [10.096, 2.97, 6.202], [1.208, 9.586, 11.334], [10.276, 7.886, 8.325], [8.275, 9.634, 7.682], [0.673, 5.413, 7.444], [8.239, 4.684, 10.584], [6.567, 9.819, 5.537], [1.138, 6.305, 9.904], [3.894, 3.218, 15.82], [7.968, 6.648, 6.551], [8.36, 2.484, 13.074], [10.433, 0.871, 7.747], [6.603, 4.826, 8.543], [6.383, 7.211, 12.147], [10.237, 1.318, 6.192], [4.88, 3.048, 13.373], [1.347, 10.174, 14.711], [7.925, 1.507, 11.842], [2.331, 5.527, 10.781], [8.426, 7.992, 5.695], [3.792, 2.141, 11.213], [5.19, 2.69, 11.829], [3.906, 7.888, 8.101], [3.65, 6.466, 10.806], [9.047, 0.356, 5.568], [1.273, 0.52, 8.578], [5.052, 3.951, 6.722], [8.095, 9.594, 6.069], [8.754, 8.41, 8.634], [5.721, 3.961, 10.97], [3.883, 8.045, 11.016], [3.14, 2.661, 9.828], [2.573, 0.771, 6.038], [4.541, 2.48, 7.172], [5.128, 10.182, 6.202], [2.536, 8.727, 11.613], [1.309, 0.947, 13.723], [8.783, 9.038, 11.668], [7.895, 7.893, 12.379], [6.693, 4.976, 10.164], [5.182, 8.308, 11.952], [4.016, 2.281, 14.519], [2.732, 4.208, 9.945], [10.387, 1.652, 13.98], [2.347, 10.496, 7.473], [6.321, 1.526, 11.754], [4.578, 6.407, 7.952], [9.321, 3.487, 10.193], [10.469, 3.772, 11.238], [6.457, 6.477, 10.695], [8.588, 2.045, 10.463], [7.896, 7.128, 8.12], [5.435, 1.147, 6.884], [3.135, 2.264, 6.376], [9.962, 4.317, 7.164], [8.432, 0.008, 12.174], [4.354, 2.448, 8.779], [2.32, 7.533, 7.862], [6.473, 6.124, 6.194], [8.878, 5.3, 6.441], [1.109, 0.936, 5.357], [4.124, 8.623, 9.524], [0.96, 6.769, 8.338], [9.624, 3.639, 8.611], [4.681, 8.892, 7.088], [5.628, 5.337, 7.345], [1.849, 1.827, 9.336], [3.78, 10.468, 5.278], [10.387, 8.703, 11.87], [6.165, 6.259, 13.393], [0.997, 9.934, 9.762], [6.081, 5.314, 21.347], [7.335, 1.812, 22.928], [9.09, 4.021, 17.974], [6.671, 2.064, 19.256], [8.804, 5.316, 21.533], [6.081, 1.813, 21.346], [6.043, 0.064, 23.303], [3.853, 7.068, 17.841], [6.042, 7.069, 23.302], [2.309, -0.085, 19.316], [3.754, 0.058, 17.466], [8.326, 2.073, 18.085], [0.789, 3.565, 23.294], [9.92, 7.065, 21.821], [1.796, 5.433, 12.27], [9.07, 8.969, 15.155], [5.602, 1.888, 17.58], [5.516, 0.04, 16.45], [9.046, 0.168, 17.969], [7.338, 8.811, 22.928], [10.61, 9.254, 17.478], [3.556, 1.816, 21.542], [6.084, 8.81, 21.344], [9.918, 3.565, 21.82], [0.789, 0.064, 23.295], [8.238, 8.471, 18.222], [8.805, 8.814, 21.534], [5.12, 3.62, 19.617], [9.834, 3.928, 14.203], [4.668, 7.068, 21.832], [9.939, 7.257, 19.561], [8.485, 7.063, 23.351], [3.23, 3.565, 23.354], [4.958, 7.056, 19.645], [6.042, 3.567, 23.303], [5.482, 5.368, 17.532], [8.483, 3.565, 23.346], [2.08, 8.814, 22.928], [10.435, 3.499, 19.651], [0.788, 7.065, 23.295], [7.34, 0.119, 19.288], [8.889, 6.01, 14.662], [6.489, 5.474, 19.318], [5.436, 8.56, 17.533], [1.078, 1.71, 19.208], [0.832, 5.309, 21.338], [0.271, 5.075, 17.645], [2.082, 5.312, 22.927], [7.337, 5.315, 22.928], [3.006, 5.259, 17.854], [4.707, -0.117, 19.652], [8.378, 4.149, 16.086], [9.919, 0.066, 21.822], [3.553, 8.817, 21.542], [3.229, 0.065, 23.357], [3.554, 5.316, 21.541], [0.828, 1.813, 21.34], [8.485, 0.063, 23.35], [4.67, 0.066, 21.833], [10.192, 0.01, 19.734], [0.525, 8.698, 15.598], [0.942, 8.707, 19.219], [6.453, 8.796, 19.284], [4.67, 3.567, 21.831], [8.246, 5.988, 18.138], [4.185, 3.614, 17.71], [6.62, 8.982, 15.153], [0.83, 8.81, 21.34], [8.802, 1.814, 21.534], [2.082, 1.814, 22.926], [3.228, 7.065, 23.355], [1.443, 5.059, 19.122], [1.282, 0.445, 12.179], [8.589, 7.231, 18.925], [1.626, 7.217, 14.712], [7.847, 9.481, 15.479], [2.674, 7.284, 15.585], [6.609, 6.574, 15.522], [9.015, 4.724, 15.033], [7.72, 0.086, 16.346], [10.166, 5.717, 12.452], [7.664, 3.867, 19.509], [10.652, 1.452, 17.57], [4.788, 0.89, 14.892], [3.618, -0.04, 18.792], [2.298, 8.031, 16.766], [2.484, 3.097, 18.84], [3.951, 6.83, 15.693], [9.541, 2.656, 13.736], [2.534, 1.938, 13.968], [2.187, 7.147, 19.246], [7.526, 7.148, 19.97]]}, "run_times": ["melt and quench of 2 cells with the learned potential PET-MAD, 64 runs (164 atoms): 2,804 to 8,060 s each on 4 vCPUs (AMD EPYC, Intel Xeon).", "r²SCAN relaxation, 128 runs (164 atoms): 140 to 1,223 s each on 16 vCPUs (AMD EPYC, Intel Xeon).", "HSE06 single point, 4 runs (164 atoms): 433 to 554 s each on 16 vCPUs (AMD EPYC)."]}